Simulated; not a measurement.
{"formula": "CdScO(AsO4)", "space_group": "C2/c", "property": "electric field gradients and quadrupole couplings", "method": {"name": "r²SCAN", "program": "dft", "known_error": "In our tests on 74 crystals, 83 quadrupole couplings of various elements lay typically 10% from the measured ones, and within 25% four times in five, though small ones can be far off."}, "notes": ["The gradients are for atoms at rest. Vzz is the tensor's principal value of largest size. A coupling is the size of eQVzz/h, for the isotope's tabulated quadrupole moment Q (Stone, IAEA, INDC(NDS)-0833, 2021). A site's number counts its element's sites in the structure's order.", "The remaining notes are on the crystal's structure and ground state.", "The gap in r²SCAN is typically 20 to 30% too narrow, by our tests."], "caution": "Some of these results are doubtful; see the notes after them.", "structure": {"cell": {"a": 7.002, "b": 8.842, "c": 7.398, "beta": 113.65}, "sites": [["Cd", "4e", 0, 0.3226, 0.25], ["Sc", "4a", 0, 0, 0], ["As", "4e", 0, 0.6676, 0.25], ["O", "4e", 0, 0.086, 0.25], ["O", "8f", 0.1015, 0.2232, 0.6234], ["O", "8f", 0.1726, 0.4542, 0.9097]], "relaxed_in": "r²SCAN", "starting_structure": "a calculated one from the Alexandria database"}, "values": {"sites": {"Cd": {"Vzz_1e21_V_per_m2": -19.6, "asymmetry": 0.63}, "Sc": {"Vzz_1e21_V_per_m2": -9.05, "asymmetry": 0.17, "isotope": "45Sc", "quadrupole_coupling_size_MHz": 48.1, "highest_NQR_line_MHz": 10.3}, "As": {"Vzz_1e21_V_per_m2": 2.3, "asymmetry": 0.94, "Vzz_axis": "at 77° to its shortest bond (to O)", "isotope": "75As", "quadrupole_coupling_size_MHz": 17.3, "highest_NQR_line_MHz": 9.83}, "O1": {"Vzz_1e21_V_per_m2": 6.16, "asymmetry": 0.15, "isotope": "17O", "quadrupole_coupling_size_MHz": 3.81, "highest_NQR_line_MHz": 1.14}, "O2": {"Vzz_1e21_V_per_m2": 12.4, "asymmetry": 0.19, "isotope": "17O", "quadrupole_coupling_size_MHz": 7.68, "highest_NQR_line_MHz": 2.29}, "O3": {"Vzz_1e21_V_per_m2": 11.5, "asymmetry": 0.41, "isotope": "17O", "quadrupole_coupling_size_MHz": 7.14, "highest_NQR_line_MHz": 2.08}}}, "ground_state": {"method": "r²SCAN", "program": "dft", "energy_above_hull_meV_per_atom": 28, "magnetic_order": "none"}, "notes_on_the_results": {"notes": ["By Löwdin's projections, As's p orbital along the axis of Vzz holds 0.68 electrons, and the two across it 0.67 each on average. These counts move charge from anions to cations, so they compare only between sites with like neighbours, and to about 0.03 electron. In our tests an imbalance of under 0.2 electron followed the gradient poorly.", "Where the asymmetry is near 1, Vzz's sign and axis say little."]}, "run_times": {"this_property": ["r²SCAN single point with electric field gradients (16 atoms, 180 k-points): 7 s on 16 vCPUs (Intel Xeon).", "r²SCAN single point (16 atoms, 180 k-points): 13 s on 16 vCPUs (Intel Xeon).", "Together these used 5.3 vCPU-minutes."]}}